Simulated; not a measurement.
{"formula": "Ca5Bi2Sb2", "space_group": "Cmce", "property": "electric field gradients and quadrupole couplings", "method": {"name": "r²SCAN+rVV10", "program": "dft", "known_error": "In our tests on 74 crystals, 83 quadrupole couplings of various elements lay typically 10% from the measured ones, and within 25% four times in five, though small ones can be far off."}, "notes": ["The gradients are for atoms at rest. Vzz is the tensor's principal value of largest size. A coupling is the size of eQVzz/h, for the isotope's tabulated quadrupole moment Q (Stone, IAEA, INDC(NDS)-0833, 2021, and for Bi arXiv:2503.19488). A site's number counts its element's sites in the structure's order. The gradients are calculated with harder PAW data than usual, which can change the gradients at elements other than Bi by about a tenth.", "Spin–orbit coupling is left out, which can move the gradients at and beside Bi and Sb. In our tests it moved some heavy elements' by next to nothing, and Bi's in Bi₂Se₃ by over half."], "caution": "Some of these results are doubtful; see the notes after them.", "values": {"sites": {"Ca1": {"Vzz_1e21_V_per_m2": -1.41, "asymmetry": 0.06, "isotope": "43Ca", "quadrupole_coupling_size_MHz": 1.39, "highest_NQR_line_MHz": 0.298}, "Ca2": {"Vzz_1e21_V_per_m2": -1.9, "asymmetry": 0.67, "isotope": "43Ca", "quadrupole_coupling_size_MHz": 1.87, "highest_NQR_line_MHz": 0.383}, "Bi": {"Vzz_1e21_V_per_m2": -4.87, "asymmetry": 0.96, "Vzz_axis": "at 52° to its shortest bond (to Ca)", "isotope": "209Bi", "quadrupole_coupling_size_MHz": 49.7, "highest_NQR_line_MHz": 7.63}, "Sb": {"Vzz_1e21_V_per_m2": 46.4, "asymmetry": 0.06, "isotope": "121Sb", "quadrupole_coupling_size_MHz": 609, "highest_NQR_line_MHz": 183}}}, "structure": {"cell": {"a": 16.3, "b": 8.271, "c": 8.281}, "sites": [["Ca", "4a", 0, 0, 0], ["Ca", "16g", 0.1436, 0.1679, 0.334], ["Bi", "8d", 0.2003, 0, 0], ["Sb", "8f", 0, 0.1235, 0.6239]], "relaxed_in": "r²SCAN+rVV10", "starting_structure": "a calculated one from the Alexandria database"}, "ground_state": {"method": "r²SCAN+rVV10", "program": "dft", "energy_above_hull_meV_per_atom": 13, "magnetic_order": "none"}, "notes_on_the_results": {"notes": ["At Bi, a coarser mesh of k-points changes the gradient by 7%.", "By Löwdin's projections, Bi's p orbital along the axis of Vzz holds 1.41 electrons, and the two across it 1.41 each on average. These counts move charge from anions to cations, so they compare only between sites with like neighbours, and to about 0.03 electron. In our tests an imbalance of under 0.2 electron followed the gradient poorly.", "At Ca1, Ca2 and Sb, a coarser mesh of k-points may change the gradient by up to a quarter, or by 0.04 × 10²¹ V/m² where it is small.", "Where the asymmetry is near 1, Vzz's sign and axis say little.", "The remaining notes are on the crystal's structure and ground state.", "Spin–orbit coupling takes the ground state's density of states at the Fermi level from 0.22 to 0.30 per eV per atom."]}, "run_times": {"this_property": ["r²SCAN+rVV10 single point with electric field gradients, 2 runs (18 atoms, 800 eV cutoff): 56 s (180 k-points) and 76 s (320 k-points) on 16 vCPUs (AMD EPYC).", "r²SCAN+rVV10 single point (18 atoms, 180 k-points): 29 s on 16 vCPUs (AMD EPYC).", "Together these used 43 vCPU-minutes."]}}